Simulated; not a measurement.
{"formula": "Ca2BeMnO5", "space_group": "Cmc2_1", "property": "effective masses", "method": {"name": "r²SCAN+U without spin–orbit coupling or phonons, as the bare bands' conductivity masses, averaged over each edge's carriers at 300 K", "program": "The DFT code and BoltzTraP2 26.3.1", "known_error": "We have no test on magnets, whose masses depend strongly on the functional and the U."}, "notes": ["A carrier's mass is the harmonic mean over directions.", "The distance to the next band is the least at one k-point, among the states within 0.1 eV of the edge.", "A density-of-states mass is that of one band with both spins which would hold as many carriers.", "The moments are held in their order, which a real crystal may have lost at 300 K. Another order, even of nearly the same energy, can halve or double a heavy mass.", "These masses can depend strongly on the U, and with the same U two codes differed by a quarter in one of our tests. Real carriers in such a crystal may hop as small polarons, which are left out.", "Coordinates of k are in the reciprocal axes of the conventional cell.", "The remaining notes are on the crystal's structure and ground state.", "In our tests on oxides, the gap in r²SCAN with a U missed measured ones by 0.5 eV on average, and was about as often too wide as too narrow.", "r²SCAN+U can choose the wrong magnetic order, or give one to a crystal that really has none."], "caution": "Some of these results are doubtful; see the notes after them.", "structure": {"cell": {"a": 2.999, "b": 13.004, "c": 9.825}, "sites": [["Ca", "4a", 0, 0.0965, 0], ["Ca", "4a", 0, 0.129, 0.3485], ["Be", "4a", 0, 0.44, 0.2364], ["Mn", "4a", 0, 0.2062, 0.643], ["O", "4a", 0, 0.0568, 0.6519], ["O", "4a", 0, 0.2867, 0.0146], ["O", "4a", 0, 0.3103, 0.2683], ["O", "4a", 0, 0.3464, 0.6646], ["O", "4a", 0, 0.4972, 0.3756]], "relaxed_in": "r²SCAN+U (U = 1.7 eV on Mn)", "starting_structure": "a calculated one from the Alexandria database"}, "values": {"electron_mass_mₑ": 1.5, "electron_masses_by_direction_mₑ": {"along a": 0.81, "along c": 1.4, "along b": 43}, "electron_density_of_states_mass_mₑ": 2.6, "effective_density_of_conduction_states_at_300_K_per_cm3": 1e+20, "conduction_bottom_at": "near k = (0.32, 1, 0)", "distance_to_the_next_conduction_band_of_its_spin_eV": 0.32, "distance_to_the_conduction_bottom_of_the_other_spin_eV": 0.9, "hole_mass_mₑ": 2.6, "hole_masses_by_direction_mₑ": {"along a": 1.3, "along c": 4.7, "along b": 6.4}, "hole_density_of_states_mass_mₑ": 1.9, "effective_density_of_valence_states_at_300_K_per_cm3": 6.6e+19, "valence_top_at": "zone-boundary point k = (0, 1, 0)", "distance_to_the_next_valence_band_of_its_spin_eV": 0.0, "distance_to_the_valence_top_of_the_other_spin_eV": 0.12}, "ground_state": {"method": "r²SCAN+U", "program": "dft", "energy_above_hull_meV_per_atom": 66, "magnetic_order": "ferromagnetic"}, "notes_on_the_results": {"notes": ["The gap of these bands, 1.72 eV, is well under HSE06's, 2.93, but HSE06 can overstate the gaps of such compounds, so either may be the nearer."]}, "run_times": {"this_property": ["r²SCAN+U single point with band energies, 6 runs (18 atoms, 240 k-points, spin-polarised): from 41 s (bands at 1 k-point) to 2.7 min (bands at 294 k-points) on 16 vCPUs, summing to 7.5 min.", "BoltzTraP2, band interpolation and Boltzmann transport (18 atoms, 12 bands, 599 irreducible k-points): 10 s on 4 vCPUs (AMD EPYC).", "Together these used 2.0 vCPU-hours."]}}